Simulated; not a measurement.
{"formula": "Ba(XeF2)5(AsF6)2", "space_group": "Fmmm", "property": "electric field gradients and quadrupole couplings", "method": {"name": "r²SCAN", "program": "dft", "known_error": "In our tests on 74 crystals, 83 quadrupole couplings of various elements lay typically 10% from the measured ones, and within 25% four times in five, though small ones can be far off."}, "notes": ["The gradients are for atoms at rest. Vzz is the tensor's principal value of largest size. A coupling is the size of eQVzz/h, for the isotope's tabulated quadrupole moment Q (Stone, IAEA, INDC(NDS)-0833, 2021). A site's number counts its element's sites in the structure's order.", "Spin–orbit coupling is left out, which can move the gradients at and beside Xe. In our tests it moved some heavy elements' by next to nothing, and Bi's in Bi₂Se₃ by over half.", "The remaining notes are on the crystal's structure and ground state.", "The gap of a halide in r²SCAN is typically 25 to 35% too narrow, by our tests."], "structure": {"cell": {"a": 11.845, "b": 13.784, "c": 13.551}, "sites": [["Ba", "4a", 0, 0, 0], ["As", "8d", 0.25, 0, 0.25], ["Xe", "4b", 0, 0, 0.5], ["Xe", "8c", 0, 0.25, 0.25], ["Xe", "8e", 0.25, 0.25, 0], ["F", "8h", 0, 0.3543, 0], ["F", "16m", 0, 0.1772, 0.1209], ["F", "16n", 0.1295, 0, 0.1749], ["F", "16o", 0.189, 0.1139, 0], ["F", "32p", 0.1889, 0.0892, 0.3228]], "relaxed_in": "r²SCAN", "starting_structure": "a measured one from the Crystallography Open Database"}, "values": {"sites": {"Ba": {"Vzz_1e21_V_per_m2": -4.6, "asymmetry": 0.2, "isotope": "137Ba", "quadrupole_coupling_size_MHz": 26.3, "highest_NQR_line_MHz": 13.2}, "As": {"Vzz_1e21_V_per_m2": 2.84, "asymmetry": 0.06, "Vzz_axis": "towards a neighbouring F", "isotope": "75As", "quadrupole_coupling_size_MHz": 21.3, "highest_NQR_line_MHz": 10.7}, "Xe1": {"Vzz_1e21_V_per_m2": 241, "asymmetry": 0.0, "isotope": "131Xe", "quadrupole_coupling_size_MHz": 664, "highest_NQR_line_MHz": 332}, "Xe2": {"Vzz_1e21_V_per_m2": 249, "asymmetry": 0.02, "isotope": "131Xe", "quadrupole_coupling_size_MHz": 687, "highest_NQR_line_MHz": 343}, "Xe3": {"Vzz_1e21_V_per_m2": 250, "asymmetry": 0.03, "isotope": "131Xe", "quadrupole_coupling_size_MHz": 689, "highest_NQR_line_MHz": 345}, "F1": {"Vzz_1e21_V_per_m2": 23.3, "asymmetry": 0.01}, "F2": {"Vzz_1e21_V_per_m2": 24.2, "asymmetry": 0.01}, "F3": {"Vzz_1e21_V_per_m2": 19.6, "asymmetry": 0.01}, "F4": {"Vzz_1e21_V_per_m2": 24.0, "asymmetry": 0.06}, "F5": {"Vzz_1e21_V_per_m2": 20.0, "asymmetry": 0.02}}}, "ground_state": {"method": "r²SCAN", "program": "dft", "energy_above_hull_meV_per_atom": 0, "magnetic_order": "none"}, "notes_on_the_results": {"notes": ["Among the atoms of As, Vzz lies along 2 different directions.", "By Löwdin's projections, As's p orbital along the axis of Vzz holds 0.56 electrons, and the two across it 0.56 each on average. These counts move charge from anions to cations, so they compare only between sites with like neighbours, and to about 0.03 electron. In our tests an imbalance of under 0.2 electron followed the gradient poorly."]}, "run_times": {"this_property": ["r²SCAN single point with electric field gradients (30 atoms, 75 k-points): 16 s on 16 vCPUs (AMD EPYC).", "r²SCAN single point (30 atoms, 75 k-points): 21 s on 16 vCPUs (AMD EPYC).", "Together these used 9.9 vCPU-minutes."]}}